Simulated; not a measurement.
{"formula": "YHf4Zn5", "space_group": "P4/mmm", "property": "optical response and colour of a metal", "method": {"name": "r²SCAN", "program": "dft", "known_error": "In our tests on 21 metals, its reflectance near 633 nm missed the measured one by 4 percentage points in the median, but by 19 to 28 in copper, TiN and AuAl₂, and in an earlier test by 38 in VN."}, "notes": ["The spectrum is that of independent particles, without local fields or spin–orbit coupling. The free electrons' damping isn't calculated, but taken as 0.1 eV. The transitions between bands are smeared by 0.1 eV, and their lifetimes, which would smooth peaks and dips, are left out.", "A reflectance is a flat surface's at normal incidence, and the colour is that of its mirror reflection in daylight. They and ε are means over polarisations. The film is free-standing and has that mean ε, and the sunlight is AM1.5G. The sphere is far smaller than the wavelength, and a value for a range is a mean over photon energy.", "The lowest plasmon is taken as the first energy at which ε₁ rises through zero with an ε₂ under 2, or under 5 if that zero is sharp. The strongest peak of energy loss can lie far higher. Over 8 eV ε₁ often grazes zero, so the plasmon can be many eV wide, and another zero could have counted. Its energy hasn't been tested against measurement."], "values": {"unscreened_plasma_energy_of_free_electrons_eV": 2.46, "least_unscreened_plasma_energy_over_polarisations_eV": 1.5, "polarisation_of_plasmon_and_onset": "across c", "lowest_plasmon_eV": 14.88, "interband_onset_eV": null, "reflectance_percent": {"450 nm": 53, "550 nm": 55, "633 nm": 56, "650 nm": 56}, "permittivity_at_633_nm": {"ε1": 3.5, "ε2": 27}, "interband_ε2": {"0.5 eV": 43, "0.75 eV": 27, "1 eV": 28, "1.25 eV": 28, "1.5 eV": 26, "2 eV": 26, "3 eV": 14, "5 eV": 7.2}, "colour_CIELAB": {"L*": 79, "a*": 0, "b*": 2, "C*": 2}, "sunlight_absorbed_by_an_opaque_piece_percent": 45, "daylight_through_a_10_nm_film_percent": 19, "width_of_hyperbolic_range_eV": 0.0, "absorption_of_a_small_sphere_in_water_um2_per_um3": {"400 to 700 nm": 14, "700 to 1350 nm": 4.0}, "mean_interband_ε2_from_800_to_2500_nm": 29}, "structure": {"cell": {"a": 3.329, "c": 16.686}, "sites": [["Y", "1a", 0, 0, 0], ["Hf", "2g", 0, 0, 0.2097], ["Hf", "2g", 0, 0, 0.4034], ["Zn", "1d", 0.5, 0.5, 0.5], ["Zn", "2h", 0.5, 0.5, 0.1168], ["Zn", "2h", 0.5, 0.5, 0.307]], "relaxed_in": "r²SCAN", "starting_structure": "a calculated one from the Alexandria database"}, "ground_state": {"method": "r²SCAN", "program": "dft", "energy_above_hull_meV_per_atom": 47, "magnetic_order": "none"}, "notes_on_the_results": {"notes": ["The free electrons' plasma energy is 2.46 eV (2.8 across c and 1.5 along c). The plasmon is given for light polarised across c, where the crystal conducts best. That polarisation's ε₁ first rises through zero at 0.55 eV, but with an ε₂ of 30 that is too damped to count as a plasmon. The lowest zero that is sharp, or has little loss, is the plasmon at 14.88 eV.", "For light polarised across c, the ε₂ of the transitions between bands is already over 1 at 0.3 eV, the lowest energy that is looked at, so no onset is given. A clear window, in which it stays under 1 just above the plasmon, is looked for only where the plasmon lies under 5 eV.", "At 633 nm, depending on the polarisation, it reflects 57% across c and 55% along c, a contrast of 2 points.", "The absorption of a small sphere of it in water has no strong, clear peak between 0.5 and 5 eV, but rises to 71 μm² per μm³ by 5 eV. The sphere's plasmon needs ε₁ near −3.5 and a small ε₂.", "From 2.10 eV to 2.37 eV, ε₁ is negative for one polarisation and positive for another, and that is the widest of several such stretches. But to count as hyperbolic it has to be larger in size than ε₂ in both, and no such range is 0.05 eV wide. Within that stretch it comes nearest at 2.24 eV, where ε is −1.2 + 22i across c and 2.0 + 22i along c."]}, "run_times": {"this_property": ["r²SCAN single point with independent-particle optics (10 atoms, 324 k-points, 162-point k-mesh for the optics, 169 bands, k·p interpolation between the k-points): 70 s on 4 vCPUs (AMD EPYC)."]}}